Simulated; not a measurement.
{"formula": "C4H14ClErO9", "space_group": "C2/c", "property": "band gap under pressure", "method": {"name": "r²SCAN+rVV10, from cells of slightly less and more volume with the shape and atoms relaxed, at 0 K", "program": "our DFT code", "known_error": "In our tests of r²SCAN on nine mostly stiff crystals without moments, the gap's dE/d ln V was on average 1.0 eV from the measured one and its dE/dP 7 meV per GPa, though a soft crystal's error per GPa can be many times that; none of those tests used our PAW files with 4f in the core."}, "notes": ["With 4f held in the core, the band edges are those of the other electrons, and the real crystal may have a 4f level between them.", "The remaining notes are on the crystal's structure and ground state.", "Er is calculated as trivalent, with its 4f electrons held in the core, so their moment and levels are left out. Its PAW file is pslibrary's, regenerated with an added f projector that was set by agreement with VASP.", "The gap in r²SCAN+rVV10 is usually too narrow, but the 4f levels that are left out, above all Pr's and Tb's, can really lie inside a wide gap, and make the real one narrower still."], "caution": "Some of these results are doubtful; see the notes after them.", "structure": {"cell": {"a": 12.992, "b": 11.396, "c": 7.671, "beta": 109.88}, "sites": [["Er", "4e", 0, 0.0566, 0.25], ["H", "8f", 0.0554, 0.3095, 0.3354], ["H", "8f", 0.0973, 0.4948, 0.4216], ["H", "8f", 0.095, 0.4111, 0.5808], ["H", "8f", 0.1595, 0.1308, 0.5934], ["H", "8f", 0.1711, 0.2905, 0.1001], ["H", "8f", 0.2348, 0.1095, 0.474], ["H", "8f", 0.2303, 0.3193, 0.8201], ["C", "8f", 0.1351, 0.1335, 0.9481], ["C", "8f", 0.2164, 0.2237, 0.0538], ["O", "4e", 0, 0.2592, 0.25], ["O", "8f", 0.0701, 0.0885, 0.0212], ["O", "8f", 0.1319, 0.0967, 0.7915], ["O", "8f", 0.131, 0.4235, 0.4887], ["O", "8f", 0.1603, 0.1322, 0.4661], ["Cl", "4e", 0, 0.6273, 0.25]], "relaxed_in": "r²SCAN+rVV10", "starting_structure": "a measured one from the Crystallography Open Database"}, "values": {"gap_slope_with_pressure_meV_per_GPa": null, "gap_slope_with_log_volume_eV": null, "least_direct_gap_slope_with_log_volume_eV": -0.13, "hydrostatic_bulk_modulus_GPa": 30.4}, "ground_state": {"method": "r²SCAN+rVV10", "program": "our DFT code", "energy_above_hull_meV_per_atom": 39, "band_gap_eV": 5.66, "magnetic_order_without_4f_moments": "none"}, "notes_on_the_results": {"notes": ["With 2% less and more volume (steps of 0.02 in ln V), and the shape and atoms relaxed, the pressure changes by +0.62 and −0.59 GPa, which is a bulk modulus of 30.4 GPa. Each 1% of volume changes a by −0.08%, b by 0.72% and c by 0.39%, and the angles too.", "The r²SCAN+rVV10 gap changes by +35 meV when squeezed and by −43 meV when stretched. Those make no single slope, as the bottom of the conduction bands moves to another k-point when squeezed. The squeezed side alone gives a dE/d ln V of −1.73 eV and the stretched side −2.16, and neither counts as a result.", "The least direct gap changes by +1 meV when squeezed and by −4 meV when stretched, so its dE/d ln V is −0.13 eV and its dE/dP is 4.3 meV per GPa. The two sides differ, so that slope is rough.", "A slope of under 1 eV in the volume is within the method's error, so even its sign is unsure."]}, "run_times": {"this_property": ["Our DFT code, r²SCAN+rVV10 relaxation in a fixed cell, 7 runs (58 atoms, 75 k-points): from 29 s (2 steps) to 62 s (7 steps) on 16 vCPUs (AMD EPYC), summing to 5.3 min.", "Our DFT code, r²SCAN+rVV10 single point with band energies, 3 runs (58 atoms, 18 k-points): from 15 s (bands at 42 k-points) to 17 s (bands at 41 k-points) on 16 vCPUs (AMD EPYC), summing to 47 s.", "Together these used 97 vCPU-minutes."]}}